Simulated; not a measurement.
{"formula": "C13H13F2IN2", "space_group": "P-1", "property": "refractive index and optical absorption", "method": {"name": "r²SCAN+rVV10 by independent particles, moved to HSE06's gap, without excitons, local fields, phonons or spin–orbit coupling", "program": "dft", "known_error": "In our tests on three crystals of molecules or rare-gas atoms the refractive index was 6 to 9% too high, partly because their relaxed cells are denser than the measured ones."}, "notes": ["Local fields, which are strong in a molecule or a molecular ion, would lower the index most along its bonds, and can halve the birefringence. If p, d or f levels of I form a band edge, spin–orbit coupling mixes them, which can brighten a weak or forbidden transition, though not one that parity forbids, and can shrink the spread between polarisations.", "The onsets rest on HSE06's gap, which is too narrow in such crystals, and leave out excitons, which lower a real edge and so take back much of that error, or reverse it. In our two tests, that gap lay 0.3 and 0.4 eV above the measured edge of absorption.", "Coordinates of k are in the reciprocal axes of the conventional cell.", "The remaining notes are on the crystal's structure and ground state.", "In a crystal of molecules, the gap in r²SCAN+rVV10 was typically 35 to 45% narrower than by G₀W₀ in our tests."], "structure": {"cell": {"a": 7.312, "b": 9.146, "c": 9.838, "alpha": 75.06, "beta": 84.65, "gamma": 80.3}, "sites": [["C", "2i", 0.0041, 0.3747, 0.1948], ["C", "2i", 0.0384, 0.6834, 0.4083], ["C", "2i", 0.032, 0.201, 0.8768], ["C", "2i", 0.0456, 0.1025, 0.2878], ["C", "2i", 0.0743, 0.7562, 0.7306], ["C", "2i", 0.1406, 0.278, 0.6372], ["C", "2i", 0.151, 0.7612, 0.1636], ["C", "2i", 0.1815, 0.7054, 0.3062], ["C", "2i", 0.18, 0.2197, 0.7774], ["C", "2i", 0.188, 0.3581, 0.1466], ["C", "2i", 0.2279, 0.1001, 0.2362], ["C", "2i", 0.3304, 0.8843, 0.6085], ["C", "2i", 0.3729, 0.5999, 0.7054], ["H", "2i", -0.0029, -0.0041, 0.3409], ["H", "2i", 0.0651, 0.6391, 0.5187], ["H", "2i", 0.0599, 0.156, 0.9874], ["H", "2i", 0.0768, 0.5121, 0.826], ["H", "2i", 0.2482, 0.4584, 0.0881], ["H", "2i", 0.2449, 0.9546, 0.5231], ["H", "2i", 0.3207, -0.0083, 0.2508], ["H", "2i", 0.3225, 0.1911, 0.8085], ["H", "2i", 0.3243, 0.5195, 0.6568], ["H", "2i", 0.3416, 0.9533, 0.6826], ["H", "2i", 0.3818, 0.548, 0.8185], ["H", "2i", 0.4683, 0.8517, 0.5642], ["H", "2i", 0.5114, 0.617, 0.661], ["N", "2i", 0.2525, 0.7465, 0.678], ["N", "2i", 0.3022, 0.2242, 0.1662], ["I", "2i", 0.3788, 0.7814, 0.0148], ["F", "2i", 0.2822, 0.2982, 0.5392], ["F", "2i", 0.3562, 0.6724, 0.3498]], "relaxed_in": "r²SCAN+rVV10", "starting_structure": "a measured one from the Crystallography Open Database"}, "values": {"refractive_index_at_long_wavelengths": 1.8, "electronic_permittivity": 3.24, "refractive_index_at_589_nm": 1.85, "refractive_index_at_589_nm_by_polarisation": {"at 32° from b": 1.65, "at 54° from c": 1.79, "at 29° from a": 2.08}, "birefringence_at_long_wavelengths": 0.384, "birefringence_at_589_nm": 0.437, "abbe_number": 22, "onset_of_direct_absorption_at_1_per_μm_eV": 4.44, "onset_above_band_gap_eV": 0.24, "onset_of_direct_absorption_at_10_per_μm_eV": 4.59, "direct_absorption_at_589_nm_per_μm": 0, "efficiency_of_an_ideal_solar_cell_0.5_μm_thick_by_direct_absorption_percent": 0.0}, "ground_state": {"method": "r²SCAN+rVV10", "program": "dft", "energy_above_hull_meV_per_atom": 290, "magnetic_order": "none"}, "notes_on_the_results": {"notes": ["Every transition is moved up by 0.82 eV, which makes the least direct gap 4.21 eV, as in HSE06. That is also its band gap, to within 0.02 eV.", "The transition across r²SCAN+rVV10's least direct gap, at the zone-boundary point k = (0.5, 0.5, 0.5), is forbidden or nearly so: its Kane energy 2|p|²/m is under 0.01 eV. The first transition at that point whose mean Kane energy is 1 eV or more lies 0.80 eV higher.", "Some polarisation reaches 1 per μm at 4.25 eV, and at 4.46 eV all of them do, a spread of 0.22 eV. The first polarisation lies at 35° from b and the last at 32° from c, 61° apart. In between, the strongest absorption falls back to 1.0 per μm, at 4.42 eV.", "Up to 11 eV, the mean ε₂, smoothed by 0.1 eV, has peaks of 3.9 at 5.0 eV, 6.5 at 6.4 eV and 2.3 at 9.0 eV.", "The remaining notes are on the crystal's structure and ground state.", "Its volume ends 6% smaller than in the measured structure from which it began. The calculation leaves out thermal and zero-point expansion."]}, "run_times": {"this_property": ["HSE06 single point with band energies (62 atoms, 8 k-points, bands at 5 k-points): 30 s on 16 vCPUs (Intel Xeon).", "r²SCAN+rVV10 single point with independent-particle optics (62 atoms, 36 k-points, 257 bands, k·p interpolation between the k-points): 81 s on 16 vCPUs (Intel Xeon).", "r²SCAN+rVV10 single point with independent-particle optics (62 atoms, 36 k-points, 1 k-point for the optics, 87 empty bands): 36 s on 16 vCPUs (Intel Xeon).", "Together these used 39 vCPU-minutes."]}}